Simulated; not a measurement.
{"formula": "RbMnFeCl5", "space_group": "C2/c", "property": "magnetic ground state among collinear orders", "method": {"name": "r²SCAN+U+rVV10 (U = 1.7 eV on Mn and 2.5 eV on Fe)", "program": "dft", "known_error": "On oxides and halides with a U in our tests, it told rightly whether a magnet has a net moment or is an antiferromagnet in 158 of 184, missed measured ordered moments by 0.3 μB on average, and gave an order to 10 of 11 that really have none. Its competing phases and elements may have used any of our builds. Put on one zero, their energies agreed within 0.13 meV per atom in nine of ten, but about one magnetic run in fifty ended in another state."}, "notes": ["The moments are spins alone, and a site's is that within a sphere whose radius is about 0.4 of its atom's shortest bond.", "A label such as Cl2 counts that element's sites, in the structure's order.", "In our tests on five chlorides and bromides, the gap in r²SCAN with a U was up to 1.5 eV too narrow."], "caution": "Some of these results are doubtful; see the notes after them.", "values": {"magnetic_order": "antiferromagnetic", "kind_of_order_is_decided_in_this_method": true, "net_moment_μB_per_formula_unit": 0.0, "site_moments_μB": {"Mn": [4.42, -4.42], "Fe": [3.51, -3.51], "Cl2": [0.05, -0.05, 0.02, -0.02]}, "list_of_orders": [{"order": "the ground state's order (spins opposed in half of the Fe–Mn pairs at 4.33 Å, all of the Mn–Mn pairs at 4.58 Å, all of the Fe–Mn pairs at 4.61 Å and half of the Fe–Fe pairs at 5.28 Å)", "energy_meV_per_magnetic_atom": -23}, {"order": "Fe opposed to Mn (spins opposed in all of the Fe–Mn pairs at 4.33 Å, none of the Mn–Mn pairs at 4.58 Å, all of the Fe–Mn pairs at 4.61 Å and none of the Fe–Fe pairs at 5.28 Å)", "energy_meV_per_magnetic_atom": -21}, {"order": "spins opposed in half of the Fe–Mn pairs at 4.33 Å, all of the Mn–Mn pairs at 4.58 Å, half of the Fe–Mn pairs at 4.61 Å and none of the Fe–Fe pairs at 5.28 Å", "energy_meV_per_magnetic_atom": -17.5}, {"order": "parallel spins", "energy_meV_per_magnetic_atom": 0}]}, "structure": {"cell": {"a": 8.542, "b": 11.654, "c": 9.164, "beta": 110.47}, "sites": [["Rb", "4e", 0, 0.3452, 0.25], ["Mn", "4a", 0, 0, 0], ["Fe", "4e", 0, 0.6847, 0.25], ["Cl", "4e", 0, 0.0698, 0.25], ["Cl", "8f", 0.1091, 0.2008, 0.6016], ["Cl", "8f", 0.1886, 0.4269, 0.945]], "relaxed_in": "r²SCAN+U+rVV10 (U = 1.7 eV on Mn and 2.5 eV on Fe)", "starting_structure": "a calculated one from the Alexandria database"}, "ground_state": {"method": "r²SCAN+U+rVV10", "program": "dft", "energy_above_hull_meV_per_atom": 48}, "notes_on_the_results": {"notes": ["By their coarse meshes of k-points, the list's energies can be several meV off.", "Spins are opposed in half of the Fe–Mn pairs at 4.33 Å and in all of the Mn–Mn pairs at 4.58 Å. The pairs that Cl bridges at over 140° are Mn–Cl–Mn at 4.58 Å (141°), all opposed.", "This is the lowest state found from 11 collinear starts. The list's distances and energies, per Mn or Fe atom, are from rougher runs with fewer k-points, on the structure relaxed from parallel spins. With the full k-points, and relaxed only where that promised a gain, this state lies 23 meV per Mn or Fe atom below parallel spins. Relaxing this order promised next to no gain, so its structure is the one to which the parallel start relaxed. The list leaves out further states, from −16.9 up.", "The electrons with a U may settle in several states, and this is the lowest that a search found in this cell."]}}